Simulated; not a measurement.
{"formula": "Y3Zr3TaN8", "space_group": "R-3m", "property": "Bader charges", "method": {"name": "r²SCAN, with Bader's analysis of the density", "program": "our DFT code", "known_error": "In our tests on over 100 crystals, our DFT code's and VASP's mean charges of an element differed by 0.01 e in the median, and by about 0.3 e at most, in perchlorates, where our DFT code's match a calculation with all the electrons."}, "notes": ["Sites are numbered by element in the order of the structure's list, and are given only where an element's atoms differ by 0.05 e or more.", "A Bader charge is not an oxidation state: in a salt it's usually smaller, and in an alloy it also counts how the atoms share the space.", "Our own script averages the atoms' charges, and gives any maximum of the density on a bond between two like atoms of a non-metal or metalloid to those atoms.", "Electrons between the atoms, as in an electride, count as an atom's unless the density has a maximum there.", "The values leave out spin–orbit coupling."], "values": {"mean_charges_e": {"Y": 1.9, "Zr": 2.21, "Ta": 2.51, "N": -1.86}, "charges_of_unlike_sites_e": {"N1": -1.95, "N2": -1.82}, "mean_basin_volumes_Å3": {"Y": 13.0, "Zr": 11.4, "Ta": 9.8, "N": 15.0}}, "structure": {"cell": {"a": 6.517, "c": 16.546}, "sites": [["Y", "9d", 0.5, 0, 0.5], ["Zr", "9e", 0.5, 0, 0], ["Ta", "3a", 0, 0, 0], ["N", "6c", 0, 0, 0.2558], ["N", "18h", 0.1568, 0.8432, 0.0713]], "relaxed_in": "r²SCAN", "starting_structure": "a calculated one from the Alexandria database"}, "ground_state": {"method": "r²SCAN", "program": "our DFT code", "energy_above_hull_meV_per_atom": 41, "magnetic_order": "none"}, "run_times": {"this_property": ["Our DFT code, r²SCAN single point with Bader charges (15 atoms, 432 k-points): 27 s on 4 vCPUs (AMD EPYC)."]}}